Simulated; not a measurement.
{"material": "amorphous Ta₅₁Ti₃₁Al₁₈ oxide", "family": "optical oxide films and glasses", "design": {"base": "Ta", "second": "Ti", "second_percent": 31, "third": "Al", "third_percent": 18, "fourth": null, "fourth_percent": 0}, "nominal_atomic_percent": {"Al": 5.69, "O": 68.4, "Ta": 16.11, "Ti": 9.79}, "method": "One cell of this glass, which learned potentials quenched from the melt and DFT then relaxed. One cell's values scatter about the glass's. Springs kept the hot anions from pairing. So fast a quench leaves more disorder than a real glass has, and the composition may really crystallise or unmix. VASP then calculated the cells in r²SCAN+rVV10 at one k-point, without spin. A cell counts as relaxed if no force is over 0.15 eV/Å. A learned potential proposes how the ions follow a strain or a field, and directions in which it slides are pinned. That can leave one cell's modulus a fifth too high. The moduli are Voigt's averages, an upper bound. Neighbours are counted within 1.32 times the cation's usual distance to its three nearest anions, and their means are over the cations. The mean bond length averages each kind of bond's median. The formation energy is from the elements' crystals and molecules, whose runs had their own cutoff and k-meshes, with no correction. The electrons' responses are plain r²SCAN's. The spectrum is of independent electrons on a finer mesh, with the empty bands raised by HSE06's shift. Tauc's line is fitted where α is 30,000 to 200,000 per cm, and no gap is given where it ends well below the cells' lowest transitions. The index is at 633 nm, from ε∞ in a finite field, with that spectrum's dispersion.", "check_against_measurements": {"summary": "Against measurements on dense films and bulk glasses of oxides and oxynitrides, this method's mean error, and its root-mean-square error in a change, were: density 1% low and 5% (45 cases); Young's modulus 18% low and 21% (29 cases); index 1% high and 3% (34 cases); dielectric constant κ 3% low and 37% (76 cases); Tauc gap 13% low and 23% (31 cases, and 1 with no value). Over amorphous materials of all sorts, they were 1% high and 2% for 50 bond lengths, and 1% high and 13% for 53 coordination numbers. No formation energy or thermal conductivity was compared.", "properties": {"density": {"bar": "met", "least_change_taken_as_resolved": "12%"}, "Young's modulus": {"bar": "missed, with an error in a change of 21% (23% among films), against a bar of 11% and 64% for predicting no change", "least_change_taken_as_resolved": "26%"}, "refractive index": {"bar": "missed, with an error in a change of 4.1% among films, against a bar of 3.5% and 19% for predicting no change", "least_change_taken_as_resolved": "7%"}, "dielectric constant κ": {"bar": "missed, with an error in a change of 37% (45% among films), against a bar of 15% and 90% for predicting no change", "least_change_taken_as_resolved": "57%"}, "Tauc gap": {"bar": "missed, with an error in a change of 23%, against a bar of 9% and 39% for predicting no change", "least_change_taken_as_resolved": "26%"}, "mean bond length": {"bar": "missed, with an error in a change of 2.7% among films, against a bar of 2% and 22% for predicting no change", "least_change_taken_as_resolved": "4%"}, "mean coordination number": {"bar": "missed, with an error in a change of 13% (15% among films), against a bar of 10% and 69% for predicting no change", "least_change_taken_as_resolved": "17%"}}}, "atoms_in_the_cell": {"Al": 6, "O": 69, "Ta": 16, "Ti": 10}, "density_g_per_cm3": 6.025, "youngs_modulus_gpa": 93.698, "mean_coordination": 5.312, "mean_bond_length_angstrom": 1.92, "formation_energy_ev_per_atom": -3.125, "static_dielectric_constant": 19.944, "refractive_index": 2.112, "tauc_gap_ev": 4.285, "bulk_modulus_gpa": 70.098, "shear_modulus_gpa": 36.68, "electronic_dielectric_constant": 4.268, "hse06_gap_between_levels_at_gamma_ev": 4.32, "failures": [], "structure_from_the_learned_potential": {"cubic_cell_side_angstrom": 10.889, "positions_angstrom": {"Al": [[3.37, 4.942, 3.759], [4.975, 10.284, 2.117], [4.214, 4.446, 8.539], [5.425, 9.57, 9.864], [4.041, 1.741, 3.792], [8.587, 2.308, 9.127]], "O": [[1.433, 4.875, 3.509], [1.789, 1.693, 8.841], [6.371, 10.796, 3.013], [10.393, 6.529, 9.078], [5.815, 8.646, 8.319], [9.834, 7.213, 5.475], [2.272, 3.872, 1.065], [3.108, 3.178, 3.35], [0.99, 2.028, 6.246], [8.073, 8.843, 2.21], [8.076, 1.919, 7.398], [4.355, 4.702, 5.228], [0.967, 10.315, 9.87], [9.576, 8.487, 7.581], [1.742, 7.477, 8.258], [10.011, 0.177, 6.637], [9.783, 9.098, 0.106], [0.842, 1.81, 0.721], [0.086, 10.085, 4.212], [2.884, 10.828, 7.583], [3.498, 6.799, 3.983], [5.424, 8.557, 4.522], [1.396, 6.524, 5.55], [5.394, 2.173, 7.016], [1.249, 1.419, 3.334], [3.662, 9.076, 9.913], [5.573, 2.465, 4.278], [0.359, 7.473, 2.857], [7.795, 10.308, 8.335], [9.318, 5.4, 3.992], [3.271, 1.036, 10.753], [9.514, 0.206, 1.889], [8.651, 4.106, 9.532], [3.397, 1.274, 5.32], [4.698, 5.297, 2.488], [6.838, 6.535, 4.192], [1.106, 4.198, 9.673], [6.244, 4.791, 10.43], [7.4, 4.234, 5.15], [7.237, 7.734, 6.551], [0.099, 5.177, 7.067], [9.374, 1.087, 10.134], [8.305, 5.488, 7.254], [3.189, 3.558, 7.399], [2.675, 9.329, 4.233], [9.769, 3.156, 5.296], [8.477, 9.723, 4.829], [6.84, 1.99, 9.639], [10.213, 2.744, 8.277], [5.444, 10.802, 0.483], [5.454, 2.731, 1.243], [5.797, 4.698, 7.736], [5.994, 10.52, 6.275], [1.016, 9.749, 1.564], [7.029, 8.991, 10.45], [8.312, 1.578, 3.742], [3.749, 5.926, 9.372], [6.638, 6.621, 1.496], [4.053, 3.158, 9.827], [1.57, 7.22, 0.179], [9.589, 6.748, 0.908], [3.907, 8.034, 6.599], [7.639, 4.055, 2.219], [4.818, 8.55, 1.948], [0.922, 8.776, 6.278], [5.143, 0.276, 8.979], [3.63, 0.366, 2.719], [7.757, 6.885, 9.536], [10.295, 3.398, 2.577]], "Ta": [[5.222, 1.678, 10.59], [10.452, 4.681, 8.764], [2.129, 2.709, 10.406], [10.47, 0.054, 0.258], [0.132, 6.196, 4.127], [1.585, 10.453, 3.206], [5.707, 3.588, 5.749], [0.119, 7.186, 7.295], [7.971, 7.769, 0.698], [8.175, 10.566, 3.21], [6.545, 0.739, 7.66], [5.268, 7.239, 3.21], [6.111, 4.588, 1.354], [1.276, 3.082, 2.468], [2.668, 1.79, 6.928], [8.74, 3.375, 3.722]], "Ti": [[0.145, 7.902, 0.989], [7.308, 5.256, 8.787], [8.062, 6.218, 5.471], [7.731, 8.485, 8.38], [2.793, 7.372, 9.68], [2.607, 10.733, 9.345], [10.081, 1.99, 6.613], [10.08, 9.537, 5.815], [2.589, 8.005, 5.445], [5.623, 8.72, 6.355]]}}, "structure_relaxed_by_dft": {"cubic_cell_side_angstrom": 10.854, "positions_angstrom": {"Al": [[3.421, 4.917, 3.828], [4.981, 10.237, 2.129], [4.15, 4.419, 8.505], [5.415, 9.538, 9.884], [4.055, 1.704, 3.776], [8.475, 2.293, 8.968]], "O": [[1.501, 4.876, 3.564], [1.811, 1.659, 8.714], [6.378, 10.793, 3.017], [10.369, 6.534, 9.054], [5.814, 8.636, 8.319], [9.81, 7.175, 5.502], [2.292, 3.808, 1.018], [3.154, 3.175, 3.377], [1.143, 2.042, 6.163], [8.065, 8.806, 2.248], [7.724, 2.077, 7.26], [4.501, 4.63, 5.232], [0.941, 10.246, 9.791], [9.558, 8.516, 7.568], [1.772, 7.537, 8.265], [9.891, 0.279, 6.593], [9.737, 9.031, 0.1], [0.767, 1.743, 0.617], [0.061, 10.122, 4.192], [2.953, 10.747, 7.539], [3.543, 6.753, 4.047], [5.428, 8.554, 4.504], [1.412, 6.552, 5.574], [5.041, 2.047, 7.017], [1.218, 1.459, 3.261], [3.664, 9.031, 9.938], [5.589, 2.338, 4.375], [0.383, 7.45, 2.895], [7.746, 10.33, 8.3], [9.242, 5.459, 3.941], [3.214, 1.003, 10.71], [9.399, 0.223, 1.8], [8.561, 4.059, 9.52], [3.297, 1.118, 5.206], [4.684, 5.273, 2.505], [6.812, 6.498, 4.253], [0.953, 4.123, 9.629], [6.173, 4.783, 10.402], [7.448, 4.169, 5.135], [7.226, 7.659, 6.593], [0.106, 5.218, 7.015], [9.317, 1.081, 9.969], [8.33, 5.392, 7.301], [3.085, 3.624, 7.362], [2.657, 9.265, 4.148], [9.96, 3.32, 5.18], [8.436, 9.655, 4.851], [6.766, 1.966, 9.597], [10.044, 2.767, 8.082], [5.43, 10.763, 0.506], [5.388, 2.719, 1.284], [5.77, 4.577, 7.734], [5.936, 10.474, 6.215], [0.967, 9.742, 1.555], [7.035, 8.97, 10.429], [8.422, 1.577, 3.831], [3.745, 5.907, 9.341], [6.652, 6.572, 1.534], [3.995, 3.122, 9.77], [1.583, 7.181, 0.218], [9.585, 6.701, 0.943], [3.915, 8.009, 6.606], [7.619, 3.992, 2.208], [4.829, 8.508, 1.944], [0.927, 8.813, 6.26], [5.074, 0.252, 8.993], [3.622, 0.363, 2.673], [7.744, 6.853, 9.527], [10.3, 3.501, 2.498]], "Ta": [[5.151, 1.679, 10.569], [10.302, 4.693, 8.674], [2.021, 2.659, 10.308], [10.396, 0.08, 0.189], [0.131, 6.17, 4.157], [1.585, 10.455, 3.177], [5.782, 3.481, 5.826], [0.162, 7.209, 7.294], [7.991, 7.749, 0.723], [8.177, 10.551, 3.232], [6.434, 0.71, 7.638], [5.288, 7.201, 3.217], [6.084, 4.56, 1.371], [1.319, 3.154, 2.484], [2.866, 1.76, 6.897], [8.772, 3.406, 3.7]], "Ti": [[0.159, 7.877, 1.016], [7.238, 5.224, 8.808], [8.066, 6.163, 5.498], [7.724, 8.481, 8.387], [2.802, 7.352, 9.693], [2.6, 10.65, 9.299], [10.27, 2.052, 6.424], [10.037, 9.571, 5.823], [2.6, 8.014, 5.431], [5.62, 8.669, 6.34]]}}, "run_times": ["melt and quench on the learned potential PET-MAD-S 1.6 (with VASP's single points, to correct its pressure), 6 runs (98 to 102 atoms): 5,347 to 9,923 s each on 4 vCPUs (AMD EPYC).", "r²SCAN+rVV10 relaxation in VASP, 6 runs (98 to 102 atoms): 455 to 3,209 s each on 16 vCPUs (AMD EPYC, Intel Xeon).", "r²SCAN response to a field in VASP, 4 runs (101 to 102 atoms): 1,358 to 3,248 s each on 16 vCPUs (AMD EPYC, Intel Xeon).", "r²SCAN+rVV10 force constants in VASP, 4 runs (101 to 102 atoms): 803 to 952 s each on 16 vCPUs (AMD EPYC).", "r²SCAN+rVV10 elastic constants in VASP, with no result: 2,055 s on 16 vCPUs (AMD EPYC).", "HSE06 levels in VASP, 4 runs (101 to 102 atoms): 212 to 368 s each on 16 vCPUs (AMD EPYC, Intel Xeon).", "r²SCAN optical spectrum in VASP, 4 runs (101 to 102 atoms): 615 to 943 s each on 16 vCPUs (AMD EPYC).", "r²SCAN+rVV10 elastic constants in VASP, 5 runs (98 to 102 atoms): 1,013 to 1,692 s each on 16 vCPUs (AMD EPYC, Intel Xeon)."]}